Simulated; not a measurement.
{"formula": "LaMg9Zn3", "space_group": "C2/m", "property": "relaxed structure and formation energy", "method": {"name": "r²SCAN", "program": "dft", "known_error": "On alloys and other crystals with few anions or none in our tests, it missed measured formation enthalpies by 0.05 eV per atom and volumes by 1.5% on average. Its competing phases and elements may have used any of our builds. Put on one zero, their energies agreed within 0.13 meV per atom in nine of ten, but about one magnetic run in fifty ended in another state."}, "notes": ["A learned potential took the relaxation's first steps, and DFT finished it. No distortion of lower symmetry was looked for, except any that an order of spins or orbitals brings, so the crystal may be unstable against one.", "The hull is built from a list of measured and predicted phases of these elements, in the same method. Most of those were relaxed by a learned potential and then loosely by DFT, which in a few left the potential's cell as it was.", "The states at the Fermi level are averaged over about 0.1 eV.", "A label such as Mg1 counts that element's sites, in the structure's order.", "The formation energy is relative to double hcp La, hcp Mg and hcp Zn.", "Our list of phases has no other structure of this formula, so none was compared."], "values": {"formation_energy_eV_per_atom": -0.144, "energy_above_hull_meV_per_atom": 1, "cohesive_energy_eV_per_atom": 1.97, "band_gap_eV": 0.0, "states_at_fermi_level_per_eV_per_atom": 0.33, "unenhanced_sommerfeld_coefficient_mJ_per_K2_per_mol_of_atoms": 0.78, "density_g_per_cm3": 3.33, "volume_Å3_per_atom": 21.21, "magnetic_order": "none", "dimensions_of_bonding": 3, "is_polar": false, "nearest_neighbours_Å": {"Mg–Zn": 2.79, "Zn–Zn": 2.79, "La–Mg": 3.47}, "neighbours": {"La": "14 Mg at 3.47 to 3.77 Å and 6 Zn (4 at 3.78 and 2 at 3.80 Å)", "Mg1": "2 Zn at 2.79 Å, 8 Mg (4 at 2.94 and 4 at 3.07 Å) and 2 La at 3.77 Å [icosahedron]", "Mg2": "3 Zn (1 at 2.82, 1 at 2.84 and 1 at 2.88 Å), 7 Mg at 2.94 to 3.28 Å and 2 La at 3.50 and 3.53 Å [distorted icosahedron]", "Mg3": "3 Zn (1 at 2.95, 1 at 2.98 and 1 at 3.08 Å), 10 Mg at 3.00 to 3.58 Å and 1 La at 3.47 Å", "Zn1": "10 Mg (2 at 2.79, 4 at 2.88 and 4 at 3.08 Å) and 2 La at 3.80 Å [icosahedron]", "Zn2": "2 Zn at 2.79 Å, 8 Mg at 2.82 to 2.98 Å and 2 La at 3.78 Å [icosahedron]"}, "lowest_mixture_of_other_formulas": [{"formula": "LaMg8Zn4", "space_group": "I4/mmm", "share_of_atoms": 0.75, "formation_energy_eV_per_atom": -0.171, "structure_is_from": "Alexandria"}, {"formula": "LaMg12", "space_group": "I4/mmm", "share_of_atoms": 0.25, "formation_energy_eV_per_atom": -0.069, "structure_is_from": "the Materials Project"}], "energy_above_that_mixture_meV_per_atom": 1}, "structure": {"cell": {"a": 5.581, "b": 14.054, "c": 7.531, "beta": 110.98}, "sites": [["La", "2a", 0, 0, 0], ["Mg", "2c", 0, 0, 0.5], ["Mg", "8j", 0.0986, 0.39, 0.2113], ["Mg", "8j", 0.172, 0.178, 0.3428], ["Zn", "2d", 0, 0.5, 0.5], ["Zn", "4e", 0.25, 0.25, 0]], "relaxed_in": "r²SCAN", "before_relaxation": {"source": "a calculated one from the Alexandria database", "space_group": "C2/m", "cell": {"a": 5.724, "b": 14.007, "c": 7.531, "beta": 111.53}, "sites": [["La", "2a", 0, 0, 0], ["Mg", "2c", 0, 0, 0.5], ["Mg", "8j", 0.0995, 0.3897, 0.212], ["Mg", "8j", 0.1724, 0.1777, 0.3419], ["Zn", "2d", 0, 0.5, 0.5], ["Zn", "4e", 0.25, 0.25, 0]]}}, "notes_on_the_results": {"notes": ["The relaxed crystal is itself among the listed phases, one from Alexandria.", "No lower state came from starting with parallel spins."]}, "run_times": {"relaxation_and_ground_state": ["The learned potential PET-MAD, first guess at the structure, which DFT may not use (13 atoms): 12 s on 4 vCPUs (AMD EPYC).", "r²SCAN single point, 2 runs (13 atoms): 17 s (45 k-points, spin-polarised) and 18 s (160 k-points, light settings) on 4 vCPUs (AMD EPYC).", "r²SCAN single point, 3 runs (13 atoms): from 10 s (160 k-points, spin-polarised, light settings) to 14 s (375 k-points) on 16 vCPUs (AMD EPYC), summing to 36 s.", "r²SCAN relaxation, 2 runs (13 atoms): 15 s (192 k-points, 5 steps) and 22 s (375 k-points, 4 steps) on 16 vCPUs (AMD EPYC).", "r²SCAN single point with band energies (13 atoms, 192 k-points, bands at 243 k-points): 19 s on 16 vCPUs (AMD EPYC).", "Together these used 28 vCPU-minutes."]}}